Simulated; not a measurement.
{"formula": "ScHfNi4", "space_group": "F-43m", "property": "plasma frequency and Fermi velocity", "method": {"name": "r²SCAN", "program": "The DFT code and BoltzTraP2 26.3.1", "known_error": "In our tests on 28 metals, its plasma frequencies missed the measured ones by 13% in the median and were mostly too high, most of all in the magnets Fe and FeSn, at 1.7 and 2.6 times the measured."}, "notes": ["BoltzTraP2 interpolated the bands from 104 irreducible k-points. The sums over the Fermi surface are at 300 K, without spin–orbit coupling. The plasma frequency is Drude's, unscreened. All electrons are taken to have one mean free path λ, which isn't calculated. Correlations that make electrons heavier are left out."], "structure": {"cell": {"a": 6.851}, "sites": [["Sc", "4a", 0, 0, 0], ["Hf", "4c", 0.25, 0.25, 0.25], ["Ni", "16e", 0.6251, 0.6251, 0.6251]], "relaxed_in": "r²SCAN", "starting_structure": "a calculated one from the Alexandria database"}, "values": {"plasma_frequency_eV": 3.52, "rms_fermi_velocity_1e5_m_per_s": 3.05, "resistivity_times_mean_free_path_1e-16_ohm_m2": 13.2}, "ground_state": {"method": "r²SCAN", "program": "dft", "energy_above_hull_meV_per_atom": 24, "magnetic_order": "none"}, "notes_on_the_results": {"notes": ["On their own k-mesh, these sums have 0.68 states per eV and atom at the Fermi level."]}, "run_times": {"this_property": ["r²SCAN single point with band energies, 3 runs (6 atoms, 8×8×8 k-mesh): from 11 s (bands at 45 k-points) to 36 s (bands at 320 k-points) on 4 vCPUs (AMD EPYC), summing to 61 s.", "BoltzTraP2, band interpolation and Boltzmann transport, 2 runs (6 atoms, 6 bands): 3 s (45 irreducible k-points) and 3 s (104 irreducible k-points) on 4 vCPUs (AMD EPYC).", "Together these used 4.5 vCPU-minutes."]}}